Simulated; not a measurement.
{"formula": "AgCd2GaS4", "space_group": "I-42m", "property": "refractive index and optical absorption", "method": {"name": "r²SCAN by independent particles, moved to HSE06's gap, without excitons, local fields, phonons or spin–orbit coupling", "program": "dft", "known_error": "In our tests on 54 crystals with direct gaps over 1.2 eV, it missed the refractive index measured below the gap by 3% on average, while Abbe numbers were about a quarter too high, and absorption near the edge was often only half the measured."}, "notes": ["The onsets share the error of HSE06's gap. In our tests on 80 compounds of Cu or Ag, HSE06 missed the measured gap by 0.35 eV on average, and was usually too narrow.", "The remaining notes are on the crystal's structure and ground state.", "r²SCAN puts Cu's and Ag's filled d levels too high, so such a compound's gap is typically 0.6 to 1.1 eV too narrow, and can close."], "caution": "Some of these results are doubtful; see the notes after them.", "values": {"refractive_index_at_long_wavelengths": 2.35, "electronic_permittivity": 5.5, "refractive_index_at_589_nm": 2.56, "refractive_index_at_589_nm_by_polarisation": {"across c": 2.54, "along c": 2.6}, "birefringence_at_long_wavelengths": 0.03, "birefringence_at_589_nm": 0.056, "abbe_number": null, "onset_of_direct_absorption_at_1_per_μm_eV": 2.22, "onset_above_band_gap_eV": 0.11, "onset_of_direct_absorption_at_10_per_μm_eV": 3.53, "direct_absorption_at_589_nm_per_μm": 0.23, "efficiency_of_an_ideal_solar_cell_0.5_μm_thick_by_direct_absorption_percent": 17.6}, "structure": {"cell": {"a": 5.829, "c": 11.036}, "sites": [["Ag", "2a", 0, 0, 0], ["Cd", "4d", 0, 0.5, 0.25], ["Ga", "2b", 0, 0, 0.5], ["S", "8i", 0.2292, 0.2292, 0.3834]], "relaxed_in": "r²SCAN", "starting_structure": "a calculated one from the Alexandria database"}, "ground_state": {"method": "r²SCAN", "program": "dft", "energy_above_hull_meV_per_atom": 1, "magnetic_order": "none"}, "notes_on_the_results": {"notes": ["Every transition is moved up by 0.65 eV, which makes the least direct gap 2.10 eV, as in HSE06. That is also its band gap.", "The transition across r²SCAN's least direct gap, at Γ, is allowed: its Kane energy 2|p|²/m is 2.16 eV, as a mean over polarisations (0.00 across c and 6.5 along c).", "Some polarisation reaches 1 per μm at 2.12 eV, and at 2.32 eV all of them do, a spread of 0.21 eV. By axis, it is first reached at 2.32 eV across c and 2.12 eV along c.", "Up to 9 eV, the mean ε₂, smoothed, has peaks of 3.9 at 4.3 eV and 8.8 at 7.9 eV.", "Light of 589 nm lies above the direct gap, so the index there is the real part of a complex one, which we haven't tested and which can change fast with the wavelength. The mean index rises by 0.1318 from 656 to 486 nm, for an Abbe number of 11.8, which doesn't count, since the crystal absorbs at or near those wavelengths.", "Sunlight (AM1.5G) offers 12.5 mA/cm² above the band gap of 2.10 eV, of which a film 500 nm thick on a mirror, with no reflection at its front, absorbs 10.6. With only the radiative loss of a perfect absorber with that gap, a film's efficiency would be 17.6%."]}, "run_times": {"this_property": ["HSE06 single point with band energies (8 atoms, 75 k-points, bands at 2 k-points): 23 s on 16 vCPUs (AMD EPYC).", "r²SCAN single point with independent-particle optics, 2 runs (8 atoms, 5×5×5 k-mesh): 13 s (1 k-point for the optics, 13 empty bands) and 87 s (36 empty bands) on 4 vCPUs (AMD EPYC).", "Together these used 13 vCPU-minutes."]}}